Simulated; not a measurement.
{"formula": "Pu2Br3Cl", "space_group": "C2/m", "property": "electric field gradients and quadrupole couplings", "method": {"name": "r²SCAN+U (U = 1 eV on Pu)", "program": "dft", "known_error": "In our tests on 74 crystals, none a known magnet or with a U, 83 quadrupole couplings lay typically 10% from the measured ones, but small ones can be far off, and in four salts with nearly degenerate d orbitals Fe's Mössbauer splittings were mostly 1.6 to 3 times too large."}, "notes": ["The gradients are for atoms at rest. Vzz is the tensor's principal value of largest size. A coupling is the size of eQVzz/h, for the isotope's tabulated quadrupole moment Q (Stone, IAEA, INDC(NDS)-0833, 2021). A site's number counts its element's sites in the structure's order.", "Spin–orbit coupling is left out, which can move the gradients at and beside Pu. In our tests it moved some heavy elements' by next to nothing, and Bi's in Bi₂Se₃ by over half.", "The gradients are those of the magnetic state, whose order, uneven filling of the orbitals or slight distortion can give a site a gradient or an asymmetry that the structure's symmetry forbids. Where it makes a site's atoms differ, the largest is given. An NQR line leaves out the hyperfine field of that order, which would split it.", "The remaining notes are on the crystal's structure and ground state.", "In our tests, r²SCAN+U put plutonium's dihalides, Pu₂Cl₅ and Pu₂Br₅ 40 to 110 meV per atom below mixtures of the metal and the trihalide. That is doubtful, since a study of the phase diagram of Pu and PuCl₃ found no lower chloride (Los Alamos report LADC-5728).", "The ground state's two gaps alone don't show whether spin–orbit coupling has inverted the bands.", "With spin–orbit coupling a gap in r²SCAN+U is usually too narrow, unless the bands are inverted, so it needn't be nearer the real one than the gap without.", "r²SCAN+U can choose the wrong magnetic order, or give one to a crystal that really has none."], "caution": "Some of these results are doubtful; see the notes after them.", "values": {"sites": {"Pu1": {"Vzz_1e21_V_per_m2": null}, "Pu2": {"Vzz_1e21_V_per_m2": null}, "Br1": {"Vzz_1e21_V_per_m2": -3.21, "asymmetry": 0.81, "isotope": "79Br", "quadrupole_coupling_size_MHz": 24.0, "highest_NQR_line_MHz": 13.2}, "Br2": {"Vzz_1e21_V_per_m2": 3.06, "asymmetry": 0.2, "isotope": "79Br", "quadrupole_coupling_size_MHz": 22.9, "highest_NQR_line_MHz": 11.5}, "Br3": {"Vzz_1e21_V_per_m2": -2.82, "asymmetry": 0.25, "isotope": "79Br", "quadrupole_coupling_size_MHz": 21.1, "highest_NQR_line_MHz": 10.6}, "Cl": {"Vzz_1e21_V_per_m2": -0.44, "asymmetry": 0.48, "Vzz_axis": "at 30° to its shortest bond (to Pu)", "isotope": "35Cl", "quadrupole_coupling_size_MHz": 0.871, "highest_NQR_line_MHz": 0.452}}}, "structure": {"cell": {"a": 17.1, "b": 4.634, "c": 11.359, "beta": 115.26}, "sites": [["Pu", "4i", 0.1126, 0, 0.4251], ["Pu", "4i", 0.3561, 0, 0.17], ["Br", "4i", 0.1604, 0, 0.0147], ["Br", "4i", 0.2824, 0, 0.3893], ["Br", "4i", 0.4478, 0, 0.7661], ["Cl", "4i", 0.0747, 0, 0.6563]], "relaxed_in": "r²SCAN+U (U = 1 eV on Pu)", "starting_structure": "a calculated one from the Alexandria database"}, "ground_state": {"method": "r²SCAN+U", "program": "dft", "energy_above_hull_meV_per_atom": 0, "magnetic_order": "ferromagnetic"}, "notes_on_the_results": {"notes": ["In 10²¹ V/m², Vzz comes out as −2.52 (asymmetry 0.73) at Pu1 and +9.82 (asymmetry 0.03) at Pu2. That isn't given as a value, since the f shell may be partly filled, and this calculation can't be relied on for which of its orbitals are filled.", "By Löwdin's projections, Cl's p orbital along the axis of Vzz holds 1.79 electrons, and the two across it 1.79 each on average. These counts move charge from anions to cations, so they compare only between sites with like neighbours, and to about 0.03 electron. In our tests an imbalance of under 0.2 electron followed the gradient poorly.", "Where the asymmetry is near 1, Vzz's sign and axis say little.", "The remaining notes are on the crystal's structure and ground state.", "The lowest calculated mixture of competing phases rests on the fitted energy of Pu, with which that metal's compounds can be off by 1 eV for each of its atoms. Alloys and other metal-rich compounds of Pu are left out in r²SCAN+U, and one of them might lower the mixture.", "The ground state's moments on plutonium are the spins alone, without the orbital moments that spin–orbit coupling brings. The real moments on plutonium, and their order, may be quite different, or they may vanish.", "The electrons with a U may settle in several states, and this is the lowest that a search found in this cell."]}, "run_times": {"this_property": ["r²SCAN+U single point with electric field gradients (12 atoms, 108 k-points, spin-polarised): 81 s on 16 vCPUs (Intel Xeon).", "r²SCAN+U single point (12 atoms, 108 k-points, spin-polarised): 78 s on 16 vCPUs (Intel Xeon).", "Together these used 42 vCPU-minutes."]}}